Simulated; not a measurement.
{"formula": "PbSO4", "space_group": "Pnma", "property": "relaxed structure and formation energy", "method": {"name": "r²SCAN+rVV10", "program": "dft", "known_error": "On layered crystals in our tests, it missed measured formation enthalpies by 0.08 eV per atom and volumes by 1.9% on average. Its competing phases and elements may have used any of our builds. Put on one zero, their energies agreed within 0.13 meV per atom in nine of ten, but about one magnetic run in fifty ended in another state."}, "notes": ["The values with spin–orbit coupling rest on a further run, with no atom moved. All the others leave it out. In our tests on four compounds of Pb, formation energies lay 0.12 eV per atom below measured enthalpies on average without the coupling, and 0.03 below with it.", "The hull is built from a list of measured and predicted phases of these elements, in the same method. Most of those were relaxed by a learned potential and then loosely by DFT, which in a few left the potential's cell as it was.", "Without spin–orbit coupling, which lowers free atoms of Tl, Pb, Bi and Po, the cohesive energy is too high.", "A label such as O1 counts that element's sites, in the structure's order.", "The formation energy is relative to fcc Pb, orthorhombic S₈ and O₂ molecules.", "The gap in r²SCAN+rVV10 is typically 20 to 30% too narrow, by our tests.", "With spin–orbit coupling a gap in r²SCAN+rVV10 is usually too narrow, so it needn't be nearer the real one than the gap without."], "caution": "Some of these results are doubtful; see the notes after them.", "structure": {"cell": {"a": 14.079, "b": 5.208, "c": 4.669}, "sites": [["Pb", "4c", 0.1, 0.25, 0.2062], ["S", "4c", 0.3654, 0.25, 0.1608], ["O", "4c", 0.2705, 0.25, 0.2882], ["O", "4c", 0.3629, 0.25, 0.8446], ["O", "8d", 0.0803, 0.5175, 0.7549]], "relaxed_in": "r²SCAN+rVV10", "before_relaxation": {"source": "a calculated one from the Materials Project", "space_group": "Pnma", "cell": {"a": 12.891, "b": 5.342, "c": 5.567}, "sites": [["Pb", "4c", 0.1269, 0.25, 0.0949], ["S", "4c", 0.3792, 0.25, 0.2281], ["O", "4c", 0.2964, 0.25, 0.4171], ["O", "4c", 0.3316, 0.25, 0.987], ["O", "8d", 0.0528, 0.5233, 0.7636]]}}, "values": {"formation_energy_eV_per_atom": -1.597, "energy_above_hull_meV_per_atom": 45, "cohesive_energy_eV_per_atom": 4.53, "band_gap_eV": 4.95, "gap_is_direct": true, "least_direct_gap_eV": 4.95, "density_g_per_cm3": 5.88, "volume_Å3_per_atom": 14.27, "magnetic_order": "none", "formation_energy_with_spin_orbit_eV_per_atom": -1.534, "band_gap_with_spin_orbit_eV": 4.37, "least_direct_gap_with_spin_orbit_eV": 4.37, "dimensions_of_bonding": 3, "is_polar": false, "nearest_neighbours_Å": {"S–O": 1.46, "Pb–O": 2.43}, "neighbours": {"Pb": "9 O at 2.43 to 2.93 Å", "S": "4 O (1 at 1.46, 1 at 1.48 and 2 at 1.50 Å)", "O1": "1 S at 1.46 Å and 1 Pb at 2.43 Å (S–O–Pb 147°)", "O2": "1 S at 1.48 Å and 2 Pb at 2.73 Å", "O3": "1 S at 1.50 Å and 3 Pb (1 at 2.54, 1 at 2.82 and 1 at 2.93 Å)"}, "lowest_mixture_of_other_formulas": [{"formula": "PbS2O7", "space_group": "P-1", "share_of_atoms": 0.556, "formation_energy_eV_per_atom": -1.483, "structure_is_from": "our own calculations"}, {"formula": "Pb2O(SO4)", "space_group": "C2/m", "share_of_atoms": 0.444, "formation_energy_eV_per_atom": -1.566, "structure_is_from": "the Materials Project"}], "energy_above_that_mixture_meV_per_atom": -77}, "measured": ["Measured: cohesive energy 2390.4 kJ/mol (standard enthalpy of atomisation at 298 K).", "Measured: cohesive energy 4.1291 eV per atom (298.15 K, atomisation enthalpy at 298 K).", "Measured: density 6.29 g/cm³ (anglesite).", "Measured: density 6.23 g/cm³.", "Measured: density 6.324 g/cm³ (anglesite, 298 K, X-ray cell volume).", "Measured: formation enthalpy -219.9 kcal/mol (BaSO4 type, 298 K).", "Measured: formation enthalpy -920 kJ/mol (orthorhombic).", "Measured: formation enthalpy -219.5 kcal/mol (single crystal, 298 K)."], "notes_on_the_results": {"notes": ["DFT reaches this structure both by itself and after a learned potential has taken the relaxation's first steps. Its relaxation looked for no distortion of lower symmetry, except any that an order of spins or orbitals brings. A separate calculation of its harmonic phonons, in the same method, gave an imaginary mode. That may mean that the crystal would distort at 0 K. These values are for the structure as given.", "The crystal's relaxation moved far from the starting structure.", "Through its 9 O, Pb shares edges with 6 Pb and 3 S, and corners with 2 Pb and 3 S. Through its 4 O, S shares edges with 3 Pb, and corners with 3 Pb.", "The strongest bonds, judged by their lengths, form layers, but the longer bonds between those add up to enough for the network to count as three-dimensional. They wouldn't if all were about 0.1 Å longer, so calling it three-dimensional says little about how firmly the layers hold.", "The crystal lies 45 meV per atom above another structure of this formula, a measured one (COD 9015524) in space group Pnma too but with its atoms arranged differently. That structure has a formation energy of −1.642 eV per atom and 13.0 Å³ per atom, and is listed with 24 atoms in its primitive cell. On its own mesh of k-points, that structure's gap is 4.8 eV in r²SCAN+rVV10.", "No moments survive from a start with parallel spins.", "The band gap is direct, at a point near k = (0, 0, 0.45). Here k is in the reciprocal axes of the conventional cell."]}, "run_times": {"relaxation_and_ground_state": ["The learned potential PET-MAD, first guess at the structure, which DFT may not use (24 atoms): 18 s on 4 vCPUs (AMD EPYC).", "r²SCAN+rVV10 single point (24 atoms, 32 k-points, spin-polarised): 10 s on 16 vCPUs (Intel Xeon).", "r²SCAN+rVV10 single point, 2 runs (24 atoms): 11 s (18 k-points) and 22 s (24 k-points, spin-polarised) on 4 vCPUs (AMD EPYC).", "r²SCAN+rVV10 relaxation, 4 runs (24 atoms): from 9 s (18 k-points, 4 steps) to 17 s (32 k-points, 10 steps) on 16 vCPUs (AMD EPYC), summing to 51 s.", "r²SCAN+rVV10 single point with band energies, 3 runs (24 atoms, 32 k-points): from 6 s (bands at 14 k-points) to 11 s (bands at 59 k-points) on 16 vCPUs (AMD EPYC), summing to 26 s.", "r²SCAN+rVV10+SOC single point with band energies, 2 runs (24 atoms, 18 k-points): 13 s (bands at 14 k-points) and 21 s (with a search for the band edges over many further k-points) on 16 vCPUs.", "Together these used 36 vCPU-minutes."]}}